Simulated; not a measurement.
{"series": "The ions of Zr(OH)2X, in the gas", "what_changes": "the ligand X", "about": "These values are gathered from the members' own records, and the series may have further members that aren't given here. A pair of members is compared in the methods that have both. The methods disagree on it if two put it in opposite orders, each by more than any stated margin, and it's otherwise too close to tell if one is within that margin. Signs are counted likewise. A percentage is null where the mean size is within the margin. Agreement between methods doesn't show that they're right.", "quantities": [{"quantity": "the vertical ionisation energy, in eV", "methods_and_checks": ["Single points in PySCF, in a triple-zeta basis with diffuse functions (quadruple zeta for CCSD(T)), on ωB97X-D3(BJ) structures, with a shared spin–orbit shift and, unless the value is vertical, zero-point energy. A member may never have been made. The check that follows covers only the members that are marked as within it. On 24 measured vertical ionisation energies of transition metals' compounds (d⁰ and d¹⁰ halides and oxides, metallocenes and two carbonyls), ωB97M-V is off by a mean of 0.22 eV (2.3%), which passes the limit of 5% that was set beforehand, as do its trends."], "members": [{"member": "ZrCp(OH)2 (X = Cp)", "ωB97M-V": 5.97, "PBE0-D3(BJ)": 6.0, "r²SCAN-D4": 6.02, "B2GP-PLYP-D3(BJ)": 5.96, "CCSD(T)": 6.03}, {"member": "ZrF(OH)2 (X = F)", "ωB97M-V": 7.01, "PBE0-D3(BJ)": 7.08, "r²SCAN-D4": 7.04, "B2GP-PLYP-D3(BJ)": 7.03, "CCSD(T)": 7.06}, {"member": "ZrCl(OH)2 (X = Cl)", "ωB97M-V": 7.07, "PBE0-D3(BJ)": 7.1, "r²SCAN-D4": 7.07, "B2GP-PLYP-D3(BJ)": 7.07, "CCSD(T)": 7.11}, {"member": "Zr(NMe2)(OH)2 (X = NMe2, dimethylamido)", "ωB97M-V": 5.96, "PBE0-D3(BJ)": 5.98, "r²SCAN-D4": 5.97, "B2GP-PLYP-D3(BJ)": 5.92, "CCSD(T)": 5.98}, {"member": "Zr(OH)3 (X = OH, hydroxo)", "ωB97M-V": 6.5, "PBE0-D3(BJ)": 6.56, "r²SCAN-D4": 6.54, "B2GP-PLYP-D3(BJ)": 6.52, "CCSD(T)": 6.56}], "agreement": {"margin": 0.05, "all methods": {"on_each_member's_sign": {"agree": 5, "disagree": 0}, "on_each_pair's_order": {"agree": 8, "disagree": 0, "too_close_to_tell": 2}}, "PBE0-D3(BJ) against ωB97M-V": {"on_each_member's_sign": {"agree": 5, "disagree": 0}, "on_each_pair's_order": {"agree": 8, "disagree": 0, "too_close_to_tell": 2}, "mean_difference": 0.042, "mean_absolute_difference_as_percent_of_the_mean_size": 0.6, "mean_absolute_difference_in_changes_between_members_as_percent_of_their_mean_size": 4.0}, "r²SCAN-D4 against ωB97M-V": {"on_each_member's_sign": {"agree": 5, "disagree": 0}, "on_each_pair's_order": {"agree": 8, "disagree": 0, "too_close_to_tell": 2}, "mean_difference": 0.026, "mean_absolute_difference_as_percent_of_the_mean_size": 0.4, "mean_absolute_difference_in_changes_between_members_as_percent_of_their_mean_size": 4.0}, "B2GP-PLYP-D3(BJ) against ωB97M-V": {"on_each_member's_sign": {"agree": 5, "disagree": 0}, "on_each_pair's_order": {"agree": 8, "disagree": 0, "too_close_to_tell": 2}, "mean_difference": -0.002, "mean_absolute_difference_as_percent_of_the_mean_size": 0.3, "mean_absolute_difference_in_changes_between_members_as_percent_of_their_mean_size": 4.6}, "CCSD(T) against ωB97M-V": {"on_each_member's_sign": {"agree": 5, "disagree": 0}, "on_each_pair's_order": {"agree": 8, "disagree": 0, "too_close_to_tell": 2}, "mean_difference": 0.046, "mean_absolute_difference_as_percent_of_the_mean_size": 0.7, "mean_absolute_difference_in_changes_between_members_as_percent_of_their_mean_size": 3.1}}}, {"quantity": "the adiabatic ionisation energy, in eV", "methods_and_checks": ["Single points in PySCF, in a triple-zeta basis with diffuse functions (quadruple zeta for CCSD(T)), on ωB97X-D3(BJ) structures, with a shared spin–orbit shift and, unless the value is vertical, zero-point energy. A member may never have been made. Each ion has the lowest form that any start reached. Other isomers weren't searched for, and may lie lower. The check that follows covers only the members that are marked as within it. On 23 measured adiabatic ionisation energies of transition metals' compounds (small oxides, carbonyls, Cp compounds and three monofluorides), ωB97M-V is off by a mean of 0.22 eV (2.9%), which passes the limit of 5% that was set beforehand, as do its trends."], "members": [{"member": "ZrCp(OH)2 (X = Cp)", "ωB97M-V": 5.91, "PBE0-D3(BJ)": 5.92, "r²SCAN-D4": 5.98, "B2GP-PLYP-D3(BJ)": 5.91, "CCSD(T)": 5.97}, {"member": "ZrF(OH)2 (X = F)", "ωB97M-V": 6.79, "PBE0-D3(BJ)": 6.8, "r²SCAN-D4": 6.79, "B2GP-PLYP-D3(BJ)": 6.83, "CCSD(T)": 6.86}, {"member": "ZrCl(OH)2 (X = Cl)", "ωB97M-V": 6.87, "PBE0-D3(BJ)": 6.85, "r²SCAN-D4": 6.84, "B2GP-PLYP-D3(BJ)": 6.88, "CCSD(T)": 6.92}, {"member": "Zr(NMe2)(OH)2 (X = NMe2, dimethylamido)", "ωB97M-V": 5.85, "PBE0-D3(BJ)": 5.86, "r²SCAN-D4": 5.88, "B2GP-PLYP-D3(BJ)": 5.83, "CCSD(T)": 5.9}, {"member": "Zr(OH)3 (X = OH, hydroxo)", "ωB97M-V": 6.32, "PBE0-D3(BJ)": 6.33, "r²SCAN-D4": 6.33, "B2GP-PLYP-D3(BJ)": 6.35, "CCSD(T)": 6.4}], "agreement": {"margin": 0.05, "all methods": {"on_each_member's_sign": {"agree": 5, "disagree": 0}, "on_each_pair's_order": {"agree": 9, "disagree": 0, "too_close_to_tell": 1}}, "PBE0-D3(BJ) against ωB97M-V": {"on_each_member's_sign": {"agree": 5, "disagree": 0}, "on_each_pair's_order": {"agree": 9, "disagree": 0, "too_close_to_tell": 1}, "mean_difference": 0.004, "mean_absolute_difference_as_percent_of_the_mean_size": 0.2, "mean_absolute_difference_in_changes_between_members_as_percent_of_their_mean_size": 2.1}, "r²SCAN-D4 against ωB97M-V": {"on_each_member's_sign": {"agree": 5, "disagree": 0}, "on_each_pair's_order": {"agree": 9, "disagree": 0, "too_close_to_tell": 1}, "mean_difference": 0.016, "mean_absolute_difference_as_percent_of_the_mean_size": 0.4, "mean_absolute_difference_in_changes_between_members_as_percent_of_their_mean_size": 7.9}, "B2GP-PLYP-D3(BJ) against ωB97M-V": {"on_each_member's_sign": {"agree": 5, "disagree": 0}, "on_each_pair's_order": {"agree": 9, "disagree": 0, "too_close_to_tell": 1}, "mean_difference": 0.012, "mean_absolute_difference_as_percent_of_the_mean_size": 0.3, "mean_absolute_difference_in_changes_between_members_as_percent_of_their_mean_size": 5.1}, "CCSD(T) against ωB97M-V": {"on_each_member's_sign": {"agree": 5, "disagree": 0}, "on_each_pair's_order": {"agree": 10, "disagree": 0}, "mean_difference": 0.062, "mean_absolute_difference_as_percent_of_the_mean_size": 1.0, "mean_absolute_difference_in_changes_between_members_as_percent_of_their_mean_size": 2.7}}}, {"quantity": "the adiabatic electron affinity, in eV", "methods_and_checks": ["Single points in PySCF, in a triple-zeta basis with diffuse functions (quadruple zeta for CCSD(T)), on ωB97X-D3(BJ) structures, with a shared spin–orbit shift and, unless the value is vertical, zero-point energy. A member may never have been made. Each ion has the lowest form that any start reached. Other isomers weren't searched for, and may lie lower. The check that follows covers only the members that are marked as within it. On 36 measured adiabatic electron affinities of transition metals' compounds (mostly oxides and carbonyls, with only two halides), ωB97M-V is off by a mean of 0.20 eV (9.8%), which passes the limit of 12% that was set beforehand, as do its trends."], "members": [{"member": "ZrCp(OH)2 (X = Cp)", "note": "The lowest form found of ZrCp(OH)2⁻ doesn't hold its electron in ωB97M-V."}, {"member": "ZrF(OH)2 (X = F)", "ωB97M-V": 0.46, "PBE0-D3(BJ)": 0.41, "r²SCAN-D4": 0.37, "B2GP-PLYP-D3(BJ)": 0.5, "CCSD(T)": 0.6}, {"member": "ZrCl(OH)2 (X = Cl)", "ωB97M-V": 0.59, "PBE0-D3(BJ)": 0.53, "r²SCAN-D4": 0.5, "B2GP-PLYP-D3(BJ)": 0.63, "CCSD(T)": 0.73}, {"member": "Zr(NMe2)(OH)2 (X = NMe2, dimethylamido)", "note": "Zr(NMe2)(OH)2⁻ holds its electron so weakly that more diffuse functions might bind it markedly more.", "ωB97M-V": 0.17, "PBE0-D3(BJ)": 0.14, "r²SCAN-D4": 0.12, "B2GP-PLYP-D3(BJ)": 0.27, "CCSD(T)": 0.37}, {"member": "Zr(OH)3 (X = OH, hydroxo)", "ωB97M-V": 0.22, "PBE0-D3(BJ)": 0.21, "r²SCAN-D4": 0.18, "B2GP-PLYP-D3(BJ)": 0.28, "CCSD(T)": 0.38}], "agreement": {"margin": 0.05, "all methods": {"on_each_member's_sign": {"agree": 4, "disagree": 0}, "on_each_pair's_order": {"agree": 5, "disagree": 0, "too_close_to_tell": 1}}, "PBE0-D3(BJ) against ωB97M-V": {"on_each_member's_sign": {"agree": 4, "disagree": 0}, "on_each_pair's_order": {"agree": 5, "disagree": 0, "too_close_to_tell": 1}, "mean_difference": -0.0375, "mean_absolute_difference_as_percent_of_the_mean_size": 10.4, "mean_absolute_difference_in_changes_between_members_as_percent_of_their_mean_size": 11.3}, "r²SCAN-D4 against ωB97M-V": {"on_each_member's_sign": {"agree": 4, "disagree": 0}, "on_each_pair's_order": {"agree": 5, "disagree": 0, "too_close_to_tell": 1}, "mean_difference": -0.0675, "mean_absolute_difference_as_percent_of_the_mean_size": 18.8, "mean_absolute_difference_in_changes_between_members_as_percent_of_their_mean_size": 12.7}, "B2GP-PLYP-D3(BJ) against ωB97M-V": {"on_each_member's_sign": {"agree": 4, "disagree": 0}, "on_each_pair's_order": {"agree": 5, "disagree": 0, "too_close_to_tell": 1}, "mean_difference": 0.06, "mean_absolute_difference_as_percent_of_the_mean_size": 16.7, "mean_absolute_difference_in_changes_between_members_as_percent_of_their_mean_size": 13.3}, "CCSD(T) against ωB97M-V": {"on_each_member's_sign": {"agree": 4, "disagree": 0}, "on_each_pair's_order": {"agree": 5, "disagree": 0, "too_close_to_tell": 1}, "mean_difference": 0.16, "mean_absolute_difference_as_percent_of_the_mean_size": 44.4, "mean_absolute_difference_in_changes_between_members_as_percent_of_their_mean_size": 13.3}}}, {"quantity": "the peak of the total cross section for ionisation by electrons, in Å²", "methods_and_checks": ["The binary-encounter-Bethe (BEB) model, on PySCF's Hartree–Fock orbitals with its threshold moved to DFT's ionisation energy, or on G₀W₀'s levels from ωB97X-D3(BJ). Both have core potentials beyond Ne. On 1 measured peak cross section of a transition metal's compound, BEB on Hartree–Fock's levels is off by 0.30 Å² (2.0%), but that is too few to judge."], "members": [{"member": "ZrCp(OH)2 (X = Cp)", "BEB on Hartree–Fock's levels": 18.9, "BEB on G₀W₀'s levels": 21.8}, {"member": "ZrF(OH)2 (X = F)", "BEB on Hartree–Fock's levels": 8.64, "BEB on G₀W₀'s levels": 10.2}, {"member": "ZrCl(OH)2 (X = Cl)", "BEB on Hartree–Fock's levels": 11.0, "BEB on G₀W₀'s levels": 12.6}, {"member": "Zr(NMe2)(OH)2 (X = NMe2, dimethylamido)", "BEB on Hartree–Fock's levels": 16.1, "BEB on G₀W₀'s levels": 18.6}, {"member": "Zr(OH)3 (X = OH, hydroxo)", "BEB on Hartree–Fock's levels": 9.88, "BEB on G₀W₀'s levels": 11.6}], "agreement": {"BEB on G₀W₀'s levels against BEB on Hartree–Fock's levels": {"on_each_member's_sign": {"agree": 5, "disagree": 0}, "on_each_pair's_order": {"agree": 10, "disagree": 0}, "mean_difference": 2.06, "mean_absolute_difference_as_percent_of_the_mean_size": 15.9, "mean_absolute_difference_in_changes_between_members_as_percent_of_their_mean_size": 13.4}}}, {"quantity": "the mean static electronic polarisability, in Å³", "methods_and_checks": ["ωB97M-V without its VV10 term, in PySCF, with all electrons in x2c-TZVPPall and diffuse functions. The polarisability is the electronic part alone, from the dipole in small static fields. The check that follows covers only the members that are marked as within it. On 16 measured polarisabilities (of hydrides, halides, three metallocenes and OsO4), ωB97M-V is off by a mean of 0.31 Å³ (3.6%), which passes the limit of 6% that was set beforehand, as do its trends."], "members": [{"member": "ZrCp(OH)2 (X = Cp)", "ωB97M-V": 15.5}, {"member": "ZrF(OH)2 (X = F)", "ωB97M-V": 8.53}, {"member": "ZrCl(OH)2 (X = Cl)", "ωB97M-V": 10.4}, {"member": "Zr(NMe2)(OH)2 (X = NMe2, dimethylamido)", "ωB97M-V": 14.7}, {"member": "Zr(OH)3 (X = OH, hydroxo)", "ωB97M-V": 9.52}]}]}